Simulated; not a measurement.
{"formula": "ThNbC2", "space_group": "Pnma", "property": "electric field gradients and quadrupole couplings", "method": {"name": "r²SCAN", "program": "dft", "known_error": "In our tests on 74 crystals, 83 quadrupole couplings of various elements lay typically 10% from the measured ones, and within 25% four times in five, though small ones can be far off."}, "notes": ["The gradients are for atoms at rest. Vzz is the tensor's principal value of largest size. A coupling is the size of eQVzz/h, for the isotope's tabulated quadrupole moment Q (Stone, IAEA, INDC(NDS)-0833, 2021). A site's number counts its element's sites in the structure's order.", "Spin–orbit coupling is left out, which can move the gradients at and beside Th. In our tests it moved some heavy elements' by next to nothing, and Bi's in Bi₂Se₃ by over half.", "We haven't compared a gradient at Th with measurement, so the known error doesn't cover it."], "caution": "Some of these results are doubtful; see the notes after them.", "values": {"sites": {"Th": {"Vzz_1e21_V_per_m2": -16.0, "asymmetry": 0.0, "isotope": "229Th", "quadrupole_coupling_size_MHz": 1201, "highest_NQR_line_MHz": 360}, "Nb": {"Vzz_1e21_V_per_m2": 6.77, "asymmetry": 0.83, "Vzz_axis": "along b", "isotope": "93Nb", "quadrupole_coupling_size_MHz": 52.4, "highest_NQR_line_MHz": 8.22}, "C1": {"Vzz_1e21_V_per_m2": -0.95, "asymmetry": 0.18}, "C2": {"Vzz_1e21_V_per_m2": 0.73, "asymmetry": 0.9}}}, "structure": {"cell": {"a": 6.001, "b": 3.531, "c": 11.385}, "sites": [["Th", "4c", 0.0822, 0.25, 0.1415], ["Nb", "4c", 0.4153, 0.25, 0.8939], ["C", "4c", 0.165, 0.25, 0.7532], ["C", "4c", 0.2166, 0.25, 0.4831]], "relaxed_in": "r²SCAN", "starting_structure": "a calculated one, made by putting other elements into a structure from the Materials Project or the Crystallography Open Database and relaxing it with the learned potential PET-OMat"}, "ground_state": {"method": "r²SCAN", "program": "dft", "energy_above_hull_meV_per_atom": 0, "magnetic_order": "none"}, "notes_on_the_results": {"notes": ["By Löwdin's projections, Nb's d orbitals hold 3.84 electrons, and dxy + dx²−y² − (dxz + dyz)/2 − dz² is −0.02, with z along the axis of Vzz. These counts move charge from anions to cations, so they compare only between sites with like neighbours, and to about 0.03 electron. A positive imbalance makes Vzz more positive, but uneven p orbitals, which aren't counted, often outweigh it.", "At Th, C1 and C2, a coarser mesh of k-points may change the gradient by up to a quarter, or by 0.04 × 10²¹ V/m² where it is small.", "Where the asymmetry is near 1, Vzz's sign and axis say little."]}, "run_times": {"this_property": ["r²SCAN single point with electric field gradients, 2 runs (16 atoms): 6 s (360 k-points) and 24 s (810 k-points) on 16 vCPUs.", "r²SCAN single point (16 atoms, 360 k-points): 14 s on 16 vCPUs (Intel Xeon).", "Together these used 12 vCPU-minutes."]}}